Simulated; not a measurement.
{"formula": "YAgTe2", "space_group": "P-42_1m", "property": "electric field gradients and quadrupole couplings", "method": {"name": "r²SCAN+rVV10", "program": "dft", "known_error": "In our tests on 74 crystals, 83 quadrupole couplings of various elements lay typically 10% from the measured ones, and within 25% four times in five, though small ones can be far off."}, "notes": ["The gradients are for atoms at rest. Vzz is the tensor's principal value of largest size.", "Spin–orbit coupling is left out, which can move the gradients at and beside Te. In our tests it moved some heavy elements' by next to nothing, and Bi's in Bi₂Se₃ by over half.", "The remaining notes are on the crystal's structure and ground state.", "r²SCAN+rVV10 puts Cu's and Ag's filled d levels too high, so such a compound's gap is typically 0.6 to 1.1 eV too narrow, and can close."], "caution": "Some of these results are doubtful; see the notes after them.", "structure": {"cell": {"a": 7.112, "c": 4.634}, "sites": [["Ag", "2a", 0, 0, 0], ["Y", "2c", 0, 0.5, 0.2], ["Te", "4e", 0.2026, 0.7026, 0.7127]], "relaxed_in": "r²SCAN+rVV10", "starting_structure": "a calculated one from the Materials Project"}, "values": {"sites": {"Ag": {"Vzz_1e21_V_per_m2": 4.43, "asymmetry": 0.0, "Vzz_axis": "along c"}, "Y": {"Vzz_1e21_V_per_m2": -1.23, "asymmetry": 0.63}, "Te": {"Vzz_1e21_V_per_m2": 12.4, "asymmetry": 0.87}}}, "ground_state": {"method": "r²SCAN+rVV10", "program": "dft", "energy_above_hull_meV_per_atom": 2, "magnetic_order": "none"}, "notes_on_the_results": {"notes": ["By Löwdin's projections, Ag's d orbitals hold 9.89 electrons, and dxy + dx²−y² − (dxz + dyz)/2 − dz² is −0.02, with z along the axis of Vzz. These counts move charge from anions to cations, so they compare only between sites with like neighbours, and to about 0.03 electron. A positive imbalance makes Vzz more positive, but uneven p orbitals, which aren't counted, often outweigh it.", "Where the asymmetry is near 1, Vzz's sign and axis say little.", "The remaining notes are on the crystal's structure and ground state.", "Only estimates put some other structures of this formula higher, so one may still be lower. They rest on stored DFT results in the DFT code's r²SCAN, shifted by a fit to the scale of the DFT code's r²SCAN+rVV10. Only the shift depends on structures that a learned potential relaxed."]}, "run_times": {"this_property": ["r²SCAN+rVV10 single point with electric field gradients (8 atoms, 160 k-points): 22 s on 4 vCPUs (Intel Xeon).", "r²SCAN+rVV10 single point (8 atoms, 160 k-points): 30 s on 4 vCPUs (Intel Xeon).", "Together these used 3.5 vCPU-minutes."]}}